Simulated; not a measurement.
{"formula": "Sc2HfCu4Si4", "space_group": "Immm", "property": "orbital make-up of the electronic states", "method": {"name": "r²SCAN, with Löwdin's projections of the states", "program": "our DFT code", "known_error": "In our tests on 61 crystals, our DFT code and VASP agreed within 0.05 eV on a centre and 1 point on a share nine times in ten, but another choice of orbitals often changes a share by 10 to 60% of itself, and typically moves a centre by 0.1 eV, or by 0.3 for an early metal's d and 0.7 for a metal's p."}, "notes": ["Our DFT code projects the states on free atoms' orbitals, made orthogonal by Löwdin's method, and our own script averages over energy, so counts and shares are approximate.", "A shell's centre is the mean energy of the middle 80% of its filled states, over all its element's atoms, and its marks are the means around their 10% and 90% points. Its count includes its share of the bonds, so a formally empty shell has one too.", "Energies are from the Fermi level, and states are counted down to −12 eV, or −17 for Sc 3d, Hf 5d and Si 3p. A shell may have gaps between its marks, so its centre is a mean and needn't be a level. Weight in a distant band can pull a mark far out, and the centre too.", "Densities of states are of both spins, and are converged to about 5%, except beside narrow peaks and in dips. Those at the Fermi level are averaged over about 0.1 eV, so beside a steep edge they take in its tail.", "The rest of the states lies in shells that aren't named, such as most elements' outer s, or in no orbital, as between the atoms. Most metals' empty p shells aren't projected on, so their neighbours' counts and shares take in part of that weight.", "The d shell of Sc is wide enough to take in part of the neighbours' states, so its weight in the filled states and at the Fermi level can be too high.", "These states are calculated without spin–orbit coupling, which would split Hf 5d."], "values": {"filled_shells": {"Sc 3d": {"electrons_per_atom": 2.0, "centre_eV": -2.62, "lower_mark_eV": -7.2, "upper_mark_eV": -0.6}, "Hf 5d": {"electrons_per_atom": 3.2, "centre_eV": -2.84, "lower_mark_eV": -7.3, "upper_mark_eV": -0.7}, "Cu 3d": {"electrons_per_atom": 9.7, "centre_eV": -4.12, "lower_mark_eV": -5.2, "upper_mark_eV": -2.8}, "Si 3p": {"electrons_per_atom": 3.4, "centre_eV": -3.77, "lower_mark_eV": -6.8, "upper_mark_eV": -1.3}}, "states_at_the_fermi_level_per_eV_per_atom": 0.26, "mean_states_per_eV_per_atom_in_ranges_from_the_fermi_level": {"−1.5 to 0 eV": 0.33, "−0.3 to 0 eV": 0.21, "0 to 0.3 eV": 0.29, "0 to 1.5 eV": 0.38}, "shares_at_the_fermi_level_percent": {"Sc 3d": 31, "Hf 5d": 24, "Si 3p": 22, "Cu 3d": 11, "the rest": 13}, "states_at_the_fermi_level_per_eV_per_atom_of_its_element": {"Sc 3d": 0.44, "Hf 5d": 0.68, "Cu 3d": 0.076, "Si 3p": 0.15}}, "structure": {"cell": {"a": 3.94, "b": 6.346, "c": 12.939}, "sites": [["Sc", "4i", 0, 0, 0.3741], ["Hf", "2b", 0, 0.5, 0.5], ["Cu", "8l", 0, 0.1934, 0.1715], ["Si", "4g", 0, 0.3096, 0], ["Si", "4j", 0.5, 0, 0.216]], "relaxed_in": "r²SCAN", "starting_structure": "a calculated one from the Open Quantum Materials Database"}, "ground_state": {"method": "r²SCAN", "program": "our DFT code", "energy_above_hull_meV_per_atom": 0, "magnetic_order": "none"}, "notes_on_the_results": {"notes": ["Within 1.5 eV of the Fermi level the density of states, per eV and atom and averaged over about 0.1 eV, is highest (0.62) at the lower end of that range. Within 1.5 eV of the Fermi level it is lowest (0.18) at −0.30 eV."]}, "run_times": {"this_property": ["Our DFT code, r²SCAN single point with density of states (11 atoms, 10×10×10 k-mesh, 17×17×17 k-mesh for the density of states): 63 s on 16 vCPUs (AMD EPYC)."]}}